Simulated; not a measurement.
{"formula": "LiBr", "space_group": "Fm-3m", "property": "the electronic permittivity and Born charges in a chosen functional, on the same structure", "method": {"name": "the electrons' response, starting from the crystal as relaxed in r²SCAN", "program": "our DFT code", "settings": {"functional": "r2scan"}, "run_in": "r²SCAN", "as_run": ["Our DFT code calculated the response to a field by perturbation theory in r²SCAN, on the structure from r²SCAN."], "by_quantity": ["birefringence: r²SCAN, on the structure from r²SCAN, of the electrons alone, at long wavelengths; in size", "electronic permittivity: r²SCAN, on the structure from r²SCAN", "refractive index: r²SCAN, on the structure from r²SCAN, of the electrons alone, at long wavelengths"], "in_general": "Perturbation theory in the chosen functional, with no U, gives the electrons' response to a uniform field, with local fields and exchange and correlation. The structure and magnetic order stay the ground state's, so a difference between functionals is the electrons' alone. Against about 20 crystals' measurements, the mean permittivity in PBEsol was typically 10% high, in r²SCAN 4% high and in HSE06 2% off, more at narrow gaps. Our DFT code, or in a repeat VASP, gives the permittivity and the Born charges, and our own scripts impose the crystal's symmetry and the charges' sum rule, and take square roots for the indices."}, "notes": ["Our DFT code calculated the response to a field by perturbation theory in r²SCAN, on the structure from r²SCAN."], "structure": {"cell": {"a": 5.481}, "sites": [["Li", "4a", 0, 0, 0], ["Br", "4b", 0.5, 0.5, 0.5]], "relaxed_in": "r²SCAN", "starting_structure": "a measured one from the Crystallography Open Database"}, "values": {"electronic_permittivity_in_r²SCAN": 3.21, "refractive_index_in_r²SCAN": 1.793, "birefringence_in_r²SCAN": 0}, "notes_on_the_results": {"notes": ["Electronic permittivity ε∞, with the ions held: 3.21. Well below the gap and above the vibrations, the mean gives a refractive index of 1.793.", "Born charges in e, as means over directions: Li +1.22, Br −1.22."]}, "run_times": {"this_calculation": ["Our DFT code, r²SCAN single point (2 atoms, 6×6×6 k-mesh): 1 s on 4 vCPUs (Intel Xeon).", "Our DFT code, r²SCAN DFPT permittivity and Born charges with their ground state (2 atoms, 6×6×6 k-mesh, 6×6×6 k-mesh for the field's response in a reduced basis): 13 s on 4 vCPUs (Intel Xeon).", "Together these used 56 vCPU-seconds."]}}